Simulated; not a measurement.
{"formula": "MgZn2S3", "space_group": "Imm2", "property": "quasiparticle band gap", "method": {"name": "G₀W₀ from r²SCAN, without phonons or spin–orbit coupling, but for the values that name the coupling", "program": "dft", "known_error": "In our tests on 44 semiconductors without heavy atoms, none an oxide, G₀W₀ from r²SCAN missed the measured band gap by 0.15 eV on average, and was more often too wide."}, "notes": ["For the gap with spin–orbit coupling, each band edge is moved as the coupling moves it in r²SCAN.", "Excitons absorb light below this gap: by some tens of meV in a covalent semiconductor, by up to several tenths of an eV in an oxide, and by 1 to 4 eV where molecular ions or separate groups, such as NO₂⁻ or VO₄³⁻, hold them.", "The DFT code gives the quasiparticle levels, and our own scripts extrapolate them in plane waves and k-points and interpolate them onto a denser mesh of k-points."], "values": {"band_gap_eV": 4.23, "gap_type": "direct", "valence_top_at": "Γ", "conduction_bottom_at": "Γ", "least_direct_gap_eV": 4.23, "numerical_error_eV": 0.07, "quasiparticle_weight_at_valence_top": 0.78, "quasiparticle_weight_at_conduction_bottom": 0.82, "gap_between_the_same_states_in_r²SCAN_eV": 3.1, "gap_between_the_same_states_with_bare_exchange_eV": 10.3, "band_gap_with_spin_orbit_eV": 4.21, "least_direct_gap_with_spin_orbit_eV": 4.21}, "structure": {"cell": {"a": 3.869, "b": 11.63, "c": 5.489}, "sites": [["Mg", "2a", 0, 0, 0], ["Zn", "4d", 0, 0.3315, 0.001], ["S", "2b", 0, 0.5, 0.2335], ["S", "4d", 0, 0.1716, 0.2585]], "relaxed_in": "r²SCAN", "starting_structure": "a calculated one from the Alexandria database"}, "ground_state": {"method": "r²SCAN", "program": "dft", "energy_above_hull_meV_per_atom": 21, "band_gap_eV": 3.1, "magnetic_order": "none"}, "notes_on_the_results": {"notes": ["On 48 k-points, with the screening and the empty bands cut off at 100 eV, G₀W₀'s gap is an unconverged 4.11 eV. Extrapolating the mesh, from 32 and 48 points, changes that by +0.05 eV. Extrapolating the basis, by runs with harder PAW files and cutoffs of up to 260 eV on a coarser mesh, and by a remainder that is fitted to higher cutoffs in small cells, changes it by +0.07 eV. The numerical error is about ±0.07 eV, mostly from the basis.", "Spin–orbit coupling changes r²SCAN's gap by under 0.02 eV."]}, "run_times": {"this_property": ["G₀W₀@r²SCAN quasiparticle energies with their ground state, 6 runs (6 atoms): from 7 s (2×2×2 k-mesh, 306 bands, 100 eV screening cutoff) to 34 s (2×2×2 k-mesh, 1,210 bands, 260 eV screening cutoff) on 4 vCPUs (AMD EPYC), summing to 1.8 min.", "r²SCAN single point with band energies (6 atoms, 72 k-points, bands at 14 k-points): 7 s on 4 vCPUs (AMD EPYC).", "r²SCAN+SOC single point with band energies (6 atoms, 72 k-points, with a search for the band edges over many further k-points): 7 s on 16 vCPUs (AMD EPYC).", "Together these used 9.6 vCPU-minutes."]}}